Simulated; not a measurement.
{"formula": "Ba3InAl2O8", "space_group": "C2/m", "property": "magnetic ground state among collinear orders", "method": {"name": "r²SCAN", "program": "dft", "known_error": "On insulators without a U in our tests, it told rightly whether a magnet has a net moment or is an antiferromagnet in 124 of 135, missed measured ordered moments by 0.4 μB on average, and gave an order to 9 of 22 that really have none. Its competing phases and elements may have used any of our builds. Put on one zero, their energies agreed within 0.13 meV per atom in nine of ten, but about one magnetic run in fifty ended in another state."}, "notes": ["The moments are spins alone, and a site's is that within a sphere whose radius is about 0.4 of its atom's shortest bond.", "A label such as O2 counts that element's sites, in the structure's order.", "Where the moments lie on non-metals, the gap in r²SCAN can be far narrower than a hybrid functional's."], "caution": "Some of these results are doubtful; see the notes after them.", "values": {"magnetic_order": "ferromagnetic", "kind_of_order_is_decided_in_this_method": false, "net_moment_μB_per_formula_unit": 1.0, "magnetisation_T": 0.055, "site_moments_μB": {"O2": 0.4}, "list_of_orders_from_another_structure_or_filling": [{"order": "spins opposed in 1/3 of the O–O pairs at 3.34 Å, 2/3 at 6.68 Å and none at 7.45 Å", "energy_meV_per_magnetic_atom": -2.4}, {"order": "parallel spins", "energy_meV_per_magnetic_atom": 0}, {"order": "spins opposed in 2/3 of the O–O pairs at 3.34 Å, none at 6.68 Å and all at 7.45 Å", "energy_meV_per_magnetic_atom": 0.2}, {"order": "spins opposed in 1/3 of the O–O pairs at 3.34 Å, all at 6.68 Å and none at 7.45 Å", "energy_meV_per_magnetic_atom": 2.5}, {"order": "spins opposed in all of the O–O pairs at 3.34 Å, all at 6.68 Å and all at 7.45 Å (0.2 μB on O)", "energy_meV_per_magnetic_atom": 54}]}, "structure": {"cell": {"a": 10.044, "b": 5.758, "c": 7.405, "beta": 93.69}, "sites": [["Ba", "2a", 0, 0, 0], ["Ba", "4i", 0.3322, 0, 0.3339], ["In", "2c", 0, 0, 0.5], ["Al", "4i", 0.3415, 0, 0.7649], ["O", "4i", 0.1683, 0, 0.7114], ["O", "4i", 0.3811, 0, 0], ["O", "8j", 0.0915, 0.2537, 0.3353]], "relaxed_in": "r²SCAN", "starting_structure": "a calculated one from the Alexandria database"}, "ground_state": {"method": "r²SCAN", "program": "dft", "energy_above_hull_meV_per_atom": 70}, "notes_on_the_results": {"notes": ["By their coarse meshes of k-points, the list's energies can be several meV off.", "The runs in the list of orders had another structure, spin state or filling of the orbitals than the ground state, so their energies don't measure the coupling of its spins.", "The crystal's relaxation began in space group P-3m1 with 14 atoms in the primitive cell, and didn't keep that symmetry.", "The magnetic order is undecided, since the lowest states are too close to rank with confidence. One of them has opposed spins and no net moment, and the values are for another.", "This is the lowest state found from ten collinear starts. The list's distances and energies, per magnetic atom, are from rougher runs with fewer k-points, on the structure to which parallel spins first relaxed. With the two compared states relaxed and with the full k-points, the best other state of short period (spins opposed in 2/3 of the pairs at 3.34 Å, none at 6.68 Å and all at 7.45 Å) lies 0.7 meV per magnetic atom higher. An order that turns over less often, as with two layers up and two down, or unevenly, as with one spin in four, lies closer to parallel spins, at +0.3 meV per magnetic atom with the full k-points, but isn't counted as the best other state. The gap depends on the order: in r²SCAN and on the same k-points, another state, with opposed spins and no net moment, has a gap that is 0.09 eV wider. The list leaves out further states, from +2.8 up. The atoms that count as magnetic here are 1/4 of the O.", "Parallel spins gain 158 meV per magnetic atom by a distortion that changes the crystal's symmetry, to which an opposed order led, and the comparison allows for that."]}}